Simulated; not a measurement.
{"formula": "Sc4CO3", "space_group": "Pm-3m", "property": "orbital make-up of the electronic states", "method": {"name": "r²SCAN, with Löwdin's projections of the states", "program": "our DFT code", "known_error": "In our tests on 61 crystals, our DFT code and VASP agreed within 0.05 eV on a centre and 1 point on a share nine times in ten, but another choice of orbitals often changes a share by 10 to 60% of itself, and typically moves a centre by 0.1 eV, or by 0.3 for an early metal's d and 0.7 for a metal's p."}, "notes": ["Our DFT code projects the states on free atoms' orbitals, made orthogonal by Löwdin's method, and our own script averages over energy, so counts and shares are approximate.", "A shell's centre is the mean energy of the middle 80% of its filled states, over all its element's atoms, and its marks are the means around their 10% and 90% points. Its count includes its share of the bonds, so a formally empty shell has one too.", "What a shell has below the lowest energy that is counted, as in the 2s bands of N, O and F, is left out, so its count can be short.", "Energies are from the Fermi level, and states are counted down to −12 eV. A shell may have gaps between its marks, so its centre is a mean and needn't be a level. Weight in a distant band can pull a mark far out, and the centre too.", "Densities of states are of both spins, and are converged to about 5%, except beside narrow peaks and in dips. Those at the Fermi level are averaged over about 0.1 eV, so beside a steep edge they take in its tail.", "The rest of the states lies in shells that aren't named, such as most elements' outer s, or in no orbital, as between the atoms. Most metals' empty p shells aren't projected on, so their neighbours' counts and shares take in part of that weight.", "The d shell of Sc is wide enough to take in part of the neighbours' states, so its weight in the filled states and at the Fermi level can be too high."], "structure": {"cell": {"a": 4.499}, "sites": [["Sc", "1a", 0, 0, 0], ["Sc", "3c", 0, 0.5, 0.5], ["C", "1b", 0.5, 0.5, 0.5], ["O", "3d", 0.5, 0, 0]], "relaxed_in": "r²SCAN", "starting_structure": "a calculated one from the Alexandria database"}, "values": {"filled_shells": {"Sc 3d": {"electrons_per_atom": 1.7, "centre_eV": -4.13, "lower_mark_eV": -8.2, "upper_mark_eV": -0.4}, "C 2p": {"electrons_per_atom": 3.5, "centre_eV": -3.02, "lower_mark_eV": -4.1, "upper_mark_eV": -1.8}, "O 2p": {"electrons_per_atom": 5.0, "centre_eV": -6.89, "lower_mark_eV": -7.8, "upper_mark_eV": -6.1}}, "states_at_the_fermi_level_per_eV_per_atom": 0.29, "mean_states_per_eV_per_atom_in_ranges_from_the_fermi_level": {"−1.5 to 0 eV": 0.16, "−0.3 to 0 eV": 0.27, "0 to 0.3 eV": 0.3, "0 to 1.5 eV": 0.42}, "shares_at_the_fermi_level_percent": {"Sc 3d": 88, "O 2p": 6, "C 2p": 4, "the rest": 2}, "states_at_the_fermi_level_per_eV_per_atom_of_its_element": {"Sc 3d": 0.51, "C 2p": 0.093, "O 2p": 0.047}}, "ground_state": {"method": "r²SCAN", "program": "our DFT code", "energy_above_hull_meV_per_atom": 28, "magnetic_order": "none"}, "notes_on_the_results": {"notes": ["Within 1.5 eV of the Fermi level the density of states, per eV and atom and averaged over about 0.1 eV, is highest (0.59) at the upper end of that range. Within 1.5 eV of the Fermi level it is lowest (0.041) at the lower end of that range."]}, "run_times": {"this_property": ["Our DFT code, r²SCAN single point with density of states (8 atoms, 8×8×8 k-mesh, 15×15×15 k-mesh for the density of states): 19 s on 4 vCPUs (AMD EPYC)."]}}